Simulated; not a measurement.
{"material": "amorphous In₄₀Sn₂₃Zn₂₃W₁₄ oxide", "nominal_atomic_percent": {"In": 14.76, "O": 63.1, "Sn": 8.49, "W": 5.17, "Zn": 8.49}, "how_its_cells_were_made": "The learned potential PET-MAD-S 1.6 cooled 6 melts of about 99 atoms (starting temperature 3200 to 3800 K) at 70 to 220 K/ps, with its pressure corrected to DFT's, to 45% of their starting temperature, and then to 300 K in a few ps. VASP, in r²SCAN+rVV10 without spin, then relaxed each glass's atoms and volume at 0 K. Springs kept the hot anions from pairing. So fast a quench leaves more disorder than a real glass has, and the composition may really crystallise or unmix.", "cells": 6, "density": {"method": "The volume that VASP's r²SCAN+rVV10 gave after the learned potential's quench.", "known_error": "It was 4% from the measured density (root mean square) in 45 oxide glasses and dense films.", "g_per_cm3": 6.54}, "thermal_conductivity": {"method": "Calculated by the harmonic theory of Allen and Feldman, in r²SCAN+rVV10 without spin, by our plane-wave PAW DFT code. That relaxed each cell's atoms again at its volume, to 0.003 eV/Å, and found its force constants by perturbation theory, at 500 eV and Γ. They were interpolated to 4×4×4 wavevectors, with the long-ranged forces of the Born charges. A mode's diffusivity sums its couplings to the others by the heat flux, and we gave that sum's delta function a Gaussian's standard deviation of 0.97 to 1.1 meV, which is four spacings of the lower half of the modes. The modes have Bose–Einstein statistics, and the structure is frozen at every temperature. Anharmonicity, the long free paths of sound waves, any electrons' heat and a film's interfaces are left out.", "known_error": "It usually reads low, and it failed its check on films. For about 55 bulk oxide glasses at room temperature, it gave a median 0.8 of the measured value, and 0.65 to 1.1 for eight in ten. About a quarter of those were measured as diffusivities, which we multiplied by our own heat capacities. For 19 oxide and nitride films the median was 0.8 too, but that range was 0.5 to 1.6, and it predicted the changes between one laboratory's films no better than assuming none. In–Zn and In–Ga–Zn oxides read 0.45 to 0.75, and no oxide of Hf or Zr could be checked. Other temperatures are nearly unchecked, and the cold values can be much lower still, as Si₃N₄'s was at 100 K.", "numerical_tests": "In tests on three to fourteen oxide cells each, other k-points, a higher cutoff or HSE06 moved the value at 300 K by under 2%. Twice the atoms moved Al₂O₃'s by 2%, and SiO₂'s by −1 ± 8%. VASP's force constants, with our own sum, agreed within 3% in two cells.", "cautions": ["Some of these results are doubtful; see the notes after them."], "at_300_k_w_per_m_k": 0.69, "its_standard_error_over_the_cells": 0.02, "by_cell_at_300_k_w_per_m_k": {"1": 0.681, "2": 0.7, "3": 0.708, "4": 0.694, "5": 0.61, "6": 0.749}, "thermal_diffusivity_at_300_k_mm2_per_s": 0.286, "by_temperature_w_per_m_k": {"100 K": 0.396, "150 K": 0.514, "200 K": 0.595, "250 K": 0.651, "300 K": 0.69, "400 K": 0.739, "500 K": 0.765, "600 K": 0.781}, "notes_on_the_results": {"cautions": ["In cell 6, some interpolated modes away from Γ are imaginary, and are left out."]}}, "minimum_thermal_conductivity": {"method": "Cahill and Pohl's formula, for comparison, with the speeds of sound from Voigt's averages of VASP's r²SCAN+rVV10 elastic constants. For those a learned potential proposed how the ions follow a strain.", "known_error": "For about 75 oxides and nitrides, the value at 300 K was a median 1.0 times the measured one, and 0.7 to 1.6 for eight in ten. Such cells' Young's moduli average about a fifth under the measured ones, so the speeds are probably a tenth low.", "longitudinal_and_transverse_speeds_km_per_s": [4.57, 2.29], "at_300_k_w_per_m_k": 0.83, "at_high_temperature_w_per_m_k": 0.91}, "thermodynamics": {"method": "Our harmonic sums over the same r²SCAN+rVV10 modes of our DFT code, at constant volume.", "known_error": "They weren't checked against measurements. They leave out anharmonicity, expansion, the glass transition and the configurational entropy.", "heat_capacity_j_per_g_k": {"100 K": 0.169, "150 K": 0.242, "200 K": 0.297, "250 K": 0.338, "300 K": 0.368, "400 K": 0.407, "500 K": 0.429, "600 K": 0.443}, "vibrational_entropy_at_300_k_j_per_k_and_mole_of_atoms": 21.9, "zero_point_energy_mev_per_atom": 64.9}, "vibrations": {"method": "Our sums over the same harmonic r²SCAN+rVV10 modes and Allen–Feldman diffusivities of our DFT code, with the cells pooled. A participation ratio is 1 where all atoms share a mode's energy equally.", "known_error": "They weren't checked against measurements. In four cells of various glasses, VASP's wavenumbers agreed within about 5 cm⁻¹ (root mean square). So small a cell describes the lowest band poorly, and overstates a localised mode's participation ratio.", "columns": ["per cent of the modes", "their mean diffusivity in mm²/s", "per cent of the conductivity at 300 K", "their mean participation ratio at Γ", "per cent of the infrared intensity at Γ, by the Born charges of every cell"], "by_wavenumber_per_cm": {"0 to 50": [2.6, 0.668, 7.7, 0.22, 0.3], "50 to 100": [9.7, 0.413, 18.0, 0.27, 1.2], "100 to 150": [11.5, 0.364, 18.4, 0.33, 2.5], "150 to 200": [9.7, 0.335, 13.8, 0.38, 3.9], "200 to 250": [8.8, 0.27, 9.8, 0.38, 5.3], "250 to 300": [7.2, 0.2, 5.7, 0.37, 6.3], "300 to 350": [6.3, 0.193, 4.5, 0.31, 8.3], "350 to 400": [6.0, 0.196, 4.2, 0.27, 8.4], "400 to 450": [5.8, 0.21, 4.0, 0.24, 10.5], "450 to 500": [5.8, 0.233, 4.1, 0.23, 11.5], "500 to 550": [5.4, 0.207, 3.1, 0.19, 7.5], "550 to 600": [4.7, 0.197, 2.3, 0.17, 7.7], "600 to 650": [4.5, 0.191, 1.9, 0.17, 6.6], "650 to 700": [4.1, 0.155, 1.3, 0.13, 5.0], "700 to 750": [2.6, 0.131, 0.6, 0.09, 3.6], "750 to 800": [1.8, 0.124, 0.4, 0.08, 4.4], "800 to 850": [1.2, 0.093, 0.2, 0.07, 2.7], "850 to 900": [1.0, 0.096, 0.1, 0.05, 3.0], "900 to 950": [0.9, 0.014, 0.0, 0.03, 0.7], "950 to 1000": [0.4, 0.013, 0.0, 0.03, 0.5]}}, "dielectric_response": {"method": "Perturbation theory in r²SCAN+rVV10 by our DFT code, on a shifted 2×2×2 mesh, with the ions' part from the harmonic modes at Γ. One soft mode can dominate that part in a cell, so these are medians over every cell.", "known_error": "These weren't themselves checked against measurements. In 356 oxide cells both constants were a median 2% above those of a method in VASP, whose static constant erred by about 25% against measured oxides. That one was 1.6 to 1.8 times too high for five of nine films with much La or Zr, and only 0.4 to 0.6 of the four highest measured constants, those of Nb₂O₅, SrTa₂O₆, LaLuO₃ and a bismuth borate.", "electronic_dielectric_constant": 4.18, "static_dielectric_constant": 15.7, "mean_born_charges_e": {"In": 3.38, "O": -2.08, "Sn": 4.03, "W": 5.52, "Zn": 2.19}}, "notes_on_the_results": {"remarks": ["1 of the 6 melts showed Bragg peaks at first, and ended amorphous only when cooled again, faster."]}, "run_times": ["r²SCAN+rVV10 relaxation, perturbation theory with a field and Allen–Feldman sums in our DFT code, 6 runs (97 to 102 atoms): 586 to 695 s each on 16 vCPUs (AMD EPYC)."]}